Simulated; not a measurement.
{"formula": "La6Fe9Al5", "space_group": "I4/mcm", "property": "Bader charges", "method": {"name": "r²SCAN, with Bader's analysis of the density", "program": "our DFT code", "known_error": "In our tests on over 100 crystals, our DFT code's and VASP's mean charges of an element differed by 0.01 e in the median, and by about 0.3 e at most, in perchlorates, where our DFT code's match a calculation with all the electrons."}, "notes": ["Sites are numbered by element in the order of the structure's list, and are given only where an element's atoms differ by 0.05 e or more.", "A Bader charge is not an oxidation state: in a salt it's usually smaller, and in an alloy it also counts how the atoms share the space.", "Our own script averages the atoms' charges, and gives any maximum of the density on a bond between two like atoms of a non-metal or metalloid to those atoms.", "Electrons between the atoms, as in an electride, count as an atom's unless the density has a maximum there.", "The remaining notes are on the crystal's structure and ground state.", "r²SCAN puts the magnetic metals Cr, Fe and Co too low in energy beside many of their compounds, so one that has been made can seem unstable, most of all where that element is among its competing phases.", "r²SCAN can give a metal moments that are too large, or that the real one lacks, and can choose the wrong order."], "caution": "The crystal's structure or ground state is in some doubt; see the notes after the results.", "values": {"mean_charges_e": {"La": 0.96, "Fe": -0.54, "Al": -0.18}, "charges_of_unlike_sites_e": {"La1": 1.16, "La2": 0.86, "Fe1": -0.76, "Fe2": -0.25, "Fe3": -0.77, "Al1": -1.86, "Al2": 0.24}, "mean_basin_volumes_Å3": {"La": 27.9, "Fe": 15.3, "Al": 21.8}}, "structure": {"cell": {"a": 8.248, "c": 24.347}, "sites": [["La", "8f", 0, 0, 0.108], ["La", "16l", 0.1683, 0.6683, 0.191], ["Fe", "4d", 0, 0.5, 0], ["Fe", "16k", 0.0703, 0.2106, 0], ["Fe", "16l", 0.1765, 0.6765, 0.0546], ["Al", "4a", 0, 0, 0.25], ["Al", "16l", 0.1173, 0.6173, 0.4083]], "relaxed_in": "r²SCAN", "starting_structure": "a calculated one from the Materials Project"}, "ground_state": {"method": "r²SCAN", "program": "our DFT code", "energy_above_hull_meV_per_atom": 35, "magnetic_order": "ferromagnetic", "kind_of_order_is_decided_in_this_method": false}, "notes_on_the_results": {"notes": ["The remaining notes are on the crystal's structure and ground state.", "The magnetic order is undecided, since the lowest states are too close to rank with confidence."]}, "run_times": {"this_property": ["Our DFT code, r²SCAN single point with Bader charges (40 atoms, 128 k-points, spin-polarised): 3.5 min on 16 vCPUs (Intel Xeon)."]}}